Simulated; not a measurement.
{"formula": "Cs3IBr", "space_group": "P2_1/m", "property": "electric field gradients and quadrupole couplings", "method": {"name": "r²SCAN+rVV10", "program": "dft", "known_error": "In our tests on 74 crystals, none a known magnet or with a U, 83 quadrupole couplings lay typically 10% from the measured ones, but small ones can be far off, and in four salts with nearly degenerate d orbitals Fe's Mössbauer splittings were mostly 1.6 to 3 times too large."}, "notes": ["The gradients are for atoms at rest. Vzz is the tensor's principal value of largest size. A coupling is the size of eQVzz/h, for the isotope's tabulated quadrupole moment Q (Stone, IAEA, INDC(NDS)-0833, 2021). A site's number counts its element's sites in the structure's order.", "Spin–orbit coupling is left out, which can move the gradients at and beside I. In our tests it moved some heavy elements' by next to nothing, and Bi's in Bi₂Se₃ by over half.", "The gradients are those of the magnetic state, whose order, uneven filling of the orbitals or slight distortion can give a site a gradient or an asymmetry that the structure's symmetry forbids. Where it makes a site's atoms differ, the largest is given. An NQR line leaves out the hyperfine field of that order, which would split it.", "The remaining notes are on the crystal's structure and ground state.", "Without a U, r²SCAN+rVV10 can turn an insulating oxide or halide with moments into a metal."], "caution": "Some of these results are doubtful; see the notes after them.", "values": {"sites": {"Cs1": {"Vzz_1e21_V_per_m2": 5.83, "asymmetry": 0.61, "isotope": "133Cs", "quadrupole_coupling_size_MHz": 0.484, "highest_NQR_line_MHz": 0.1}, "Cs2": {"Vzz_1e21_V_per_m2": -3.27, "asymmetry": 0.59, "isotope": "133Cs", "quadrupole_coupling_size_MHz": 0.271, "highest_NQR_line_MHz": 0.056}, "Cs3": {"Vzz_1e21_V_per_m2": -3.12, "asymmetry": 0.79, "isotope": "133Cs", "quadrupole_coupling_size_MHz": 0.259, "highest_NQR_line_MHz": 0.052}, "I": {"Vzz_1e21_V_per_m2": -1.1, "asymmetry": 0.59, "isotope": "127I", "quadrupole_coupling_size_MHz": 18.3, "highest_NQR_line_MHz": 5.17}, "Br": {"Vzz_1e21_V_per_m2": 0.52, "asymmetry": 0.93, "Vzz_axis": "along b", "isotope": "79Br", "quadrupole_coupling_size_MHz": 3.84, "highest_NQR_line_MHz": 2.18}}}, "structure": {"cell": {"a": 9.24, "b": 5.044, "c": 13.94, "beta": 104.31}, "sites": [["Cs", "2e", 0.0055, 0.25, 0.3245], ["Cs", "2e", 0.2625, 0.25, 0.9926], ["Cs", "2e", 0.4848, 0.25, 0.6785], ["I", "2e", 0.7496, 0.25, 0.5031], ["Br", "2e", 0.6288, 0.25, 0.1642]], "relaxed_in": "r²SCAN+rVV10", "starting_structure": "a calculated one from the Alexandria database"}, "ground_state": {"method": "r²SCAN+rVV10", "program": "dft", "energy_above_hull_meV_per_atom": 76, "magnetic_order": "ferromagnetic", "kind_of_order_is_decided_in_this_method": false}, "notes_on_the_results": {"notes": ["By Löwdin's projections, Br's p orbital along the axis of Vzz holds 1.83 electrons, and the two across it 1.82 each on average. These counts move charge from anions to cations, so they compare only between sites with like neighbours, and to about 0.03 electron. In our tests an imbalance of under 0.2 electron followed the gradient poorly.", "At Cs1, Cs2, Cs3 and I, a coarser mesh of k-points may change the gradient by up to a quarter, or by 0.04 × 10²¹ V/m² where it is small.", "Where the asymmetry is near 1, Vzz's sign and axis say little.", "The remaining notes are on the crystal's structure and ground state.", "The magnetic order is undecided, since no order with opposed spins was tried. DFT often gives a metal weak moments that the real one lacks, so this one's may not be real."]}, "run_times": {"this_property": ["r²SCAN+rVV10 single point with electric field gradients, 2 runs (10 atoms, spin-polarised): 2.8 min (336 k-points) and 4.0 min (648 k-points) on 16 vCPUs (Intel Xeon).", "r²SCAN+rVV10 single point (10 atoms, 150 k-points, spin-polarised): 19 min on 16 vCPUs (Intel Xeon).", "Together these used 7.0 vCPU-hours."]}}